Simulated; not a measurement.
{"formula": "Sr2OClF", "space_group": "C2/m", "property": "spin–orbit splittings at the band edges", "method": {"name": "r²SCAN with spin–orbit coupling", "program": "dft", "known_error": "In our tests on 11 semiconductors with no atom heavier than tellurium, r²SCAN's split-off energies were typically 5% under the measured ones (in Carrier and Wei, arXiv:cond-mat/0403409), while its gaps are usually too narrow, and its spin splittings have had only one test against measurement (Sakano et al., arXiv:1205.3005)."}, "notes": ["The bands, and so the gap, were made self-consistent with spin–orbit coupling, with no atom moved.", "The crystal has an inversion, which with time reversal keeps every level twofold, so no band's spins are split.", "Coordinates of k are in the reciprocal axes of the conventional cell.", "The remaining notes are on the crystal's structure and ground state.", "The gap in r²SCAN is typically 20 to 30% too narrow, by our tests."], "values": {"r²SCAN_gap_without_the_coupling_eV": 3.65, "r²SCAN_gap_with_the_coupling_eV": 3.65, "valence_top_at": "near k = (1, 0.42, −0.46)", "conduction_bottom_at": "Γ", "valence_spin_splitting_meV": 0, "valence_spin_splitting_coefficient_α_eV_Å": 0, "conduction_spin_splitting_meV": 0, "conduction_spin_splitting_coefficient_α_eV_Å": 0}, "structure": {"cell": {"a": 13.879, "b": 4.126, "c": 10.003, "beta": 129.05}, "sites": [["Sr", "4i", 0.0693, 0, 0.3198], ["Sr", "4i", 0.3191, 0, 0.9344], ["O", "4i", 0.1344, 0, 0.9105], ["Cl", "4i", 0.3224, 0, 0.3936], ["F", "4i", 0.4315, 0, 0.8083]], "relaxed_in": "r²SCAN", "starting_structure": "a calculated one from the Alexandria database"}, "ground_state": {"method": "r²SCAN", "program": "dft", "energy_above_hull_meV_per_atom": 76, "magnetic_order": "none"}, "notes_on_the_results": {"notes": ["Without the coupling, neither edge is a threefold level that lies clear of the other bands, so no split-off energy is given."]}, "run_times": {"this_property": ["r²SCAN+SOC single point with band energies (10 atoms, 48 k-points, with a search for the band edges over many further k-points): 5 s on 16 vCPUs (AMD EPYC)."]}}